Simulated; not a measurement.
{"formula": "La2SnAs", "space_group": "Cmcm", "property": "Bader charges", "method": {"name": "r²SCAN+rVV10, with Bader's analysis of the density", "program": "our DFT code", "known_error": "In our tests on over 100 crystals, our DFT code's and VASP's mean charges of an element differed by 0.01 e in the median, and by about 0.3 e at most, in perchlorates, where our DFT code's match a calculation with all the electrons."}, "notes": ["Sites are numbered by element in the order of the structure's list, and are given only where an element's atoms differ by 0.05 e or more.", "A Bader charge is not an oxidation state: in a salt it's usually smaller, and in an alloy it also counts how the atoms share the space.", "Our own script averages the atoms' charges, and gives any maximum of the density on a bond between two like atoms of a non-metal or metalloid to those atoms.", "Electrons between the atoms, as in an electride, count as an atom's unless the density has a maximum there.", "The values leave out spin–orbit coupling."], "structure": {"cell": {"a": 4.58, "b": 24.538, "c": 4.388}, "sites": [["La", "4c", 0, 0.0689, 0.25], ["La", "4c", 0, 0.3111, 0.25], ["Sn", "4c", 0, 0.458, 0.25], ["As", "4c", 0, 0.1892, 0.25]], "relaxed_in": "r²SCAN+rVV10", "starting_structure": "a calculated one from the Alexandria database"}, "values": {"mean_charges_e": {"La": 1.49, "Sn": -1.21, "As": -1.77}, "charges_of_unlike_sites_e": {"La1": 1.36, "La2": 1.62}, "mean_basin_volumes_Å3": {"La": 24.9, "Sn": 36.0, "As": 37.5}}, "ground_state": {"method": "r²SCAN+rVV10", "program": "our DFT code", "energy_above_hull_meV_per_atom": 20, "magnetic_order": "none"}, "run_times": {"this_property": ["Our DFT code, r²SCAN+rVV10 single point with Bader charges (8 atoms, 336 k-points): 49 s on 4 vCPUs (AMD EPYC)."]}}